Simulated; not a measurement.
{"series": "Crystals of M2(C9H19N4)4 (C9H19N4 is CC(=CC(C)=NN(C)C)[N-]N(C)C)", "what_changes": "the metal M, or the crystal's form", "about": "These values are gathered from the members' own records, and the series may have further members that aren't given here. A pair of members is compared in the methods that have both. The methods disagree on it if two put it in opposite orders, each by more than any stated margin, and it's otherwise too close to tell if one is within that margin. Signs are counted likewise. A percentage is null where the mean size is within the margin. Agreement between methods doesn't show that they're right.", "quantities": [{"quantity": "the static energy of sublimation, in kJ/mol", "methods_and_checks": ["Plane-wave PAW DFT in VASP 6.6.1, at 520 eV, without spin–orbit coupling. rev-vdW-DF2 relaxed the crystal, with its cell and in its starting symmetry unless a mode at Γ proved clearly unstable, and the free molecule. r²SCAN-D4, r²SCAN+rVV10 and, in all but the dearest crystals, PBE0-D4 are single points on those structures. The compound is taken to stay this crystal and to evaporate whole: melting, other crystal forms, the loss of a ligand and decomposition weren't calculated, so a value doesn't show that it can be sublimed. In a check against measurements, rev-vdW-DF2 met our marks for enthalpies and temperatures, but missed our mark for changes between like compounds. They're mostly halides, carbonyls, cyclopentadienyls and β-diketonates, with no amide or alkoxide. Some vibrations, single points and gases' shapes were redone after its first scores. On 69 measured crystals the enthalpy's mean error was 13% in rev-vdW-DF2, 13% in r²SCAN-D4, 19% in r²SCAN+rVV10 and 11% in PBE0-D4, with biases of +8%, +3%, +17% and +3%. Part of that is the measurements', as two of one compound differ by 13% on average, in the 39 that have several. In rev-vdW-DF2 the change between 92 like pairs was off by 14 kJ/mol (81% of its mean size), with the right sign in 40 of the 53 changes of 10 kJ/mol or more. On 29, the kelvins at which a measured pressure is reached were off by 8%, 12%, 8% and 12%, in that order of methods, and the pressures by a mean 1.0, 1.6, 1.0 and 1.7 powers of ten. For the 16 metal-organics, hypothetical packings included, log10 of the calculated pressure over the measured one averaged +1.2, +1.9, +0.1 and +2.4, and 9 M(acac)3's entropies of sublimation were 12 to 20% too high, which r²SCAN+rVV10's high enthalpies offset. Hypothetical packings were off by 24% in 25 enthalpies and 15% in 6 temperatures, in rev-vdW-DF2. The worst temperature, ZrBr4's, was off by -44%."], "members": [{"member": "Sr2(C9H19N4)4 in P2_1/c, COD 4068301", "rev-vdW-DF2": 237.5, "r²SCAN-D4": 209.2, "r²SCAN+rVV10": 250.4, "PBE0-D4": 190.0}, {"member": "Ba2(C9H19N4)4 in P-1, COD 4068302", "rev-vdW-DF2": 229.4, "r²SCAN-D4": 201.0, "r²SCAN+rVV10": 242.5, "PBE0-D4": 185.0}], "agreement": {"margin": 2.0, "all methods": {"on_each_member's_sign": {"agree": 2, "disagree": 0}, "on_each_pair's_order": {"agree": 1, "disagree": 0}}, "r²SCAN-D4 against rev-vdW-DF2": {"on_each_member's_sign": {"agree": 2, "disagree": 0}, "on_each_pair's_order": {"agree": 1, "disagree": 0}, "mean_difference": -28.4, "mean_absolute_difference_as_percent_of_the_mean_size": 12.1, "mean_absolute_difference_in_changes_between_members_as_percent_of_their_mean_size": 1.2}, "r²SCAN+rVV10 against rev-vdW-DF2": {"on_each_member's_sign": {"agree": 2, "disagree": 0}, "on_each_pair's_order": {"agree": 1, "disagree": 0}, "mean_difference": 13.0, "mean_absolute_difference_as_percent_of_the_mean_size": 5.6, "mean_absolute_difference_in_changes_between_members_as_percent_of_their_mean_size": 2.5}, "PBE0-D4 against rev-vdW-DF2": {"on_each_member's_sign": {"agree": 2, "disagree": 0}, "on_each_pair's_order": {"agree": 1, "disagree": 0}, "mean_difference": -46.0, "mean_absolute_difference_as_percent_of_the_mean_size": 19.7, "mean_absolute_difference_in_changes_between_members_as_percent_of_their_mean_size": 38.3}}}]}